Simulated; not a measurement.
{"fragment": "NH2", "formula": "H2N", "covered_by": "tmm*, 3 in the cell, or 2.9 a nm²", "abbreviations": {"tmm": "trimethylenemethane, C4H6"}, "face": "Ru(0001)", "about": "Part of a network of reactions for the thermal atomic layer deposition of Ru on itself. The slab was cut from the crystal at rev-vdW-DF2's lattice (a = 2.711, c = 4.276 Å), and is 6.4 Å thick, with its lowest 50% of atoms held. In rev-vdW-DF2's tests of this slab with Cl, CO and an adatom, a finer k-mesh than the energies' moved an energy of adsorption by up to 0.01 eV (0.5%), a wider cell (where the site was the same) by 0.01 eV (0.6%), and more held layers by 0.07 eV (3.3%), where the percentages are of those energies' mean size.", "method": "Plane-wave PAW DFT in our DFT code. rev-vdW-DF2 made the structures and vibrations, from starts that learned potentials proposed, and r²SCAN+rVV10, optB88-vdW and RPBE are single points on those structures. optB88-vdW is close kin to rev-vdW-DF2, so their agreement shows little. RPBE has no dispersion, so it binds large fragments too weakly, to the slab and to each other. A star marks what is adsorbed. Energies are electronic, with no zero-point energy unless they say so. PET-MAD ran with D3 dispersion. The slab is Ru64, with its lowest 32 atoms held, in a cell of 1.02 nm² by 22.5 Å, with a dipole correction. Its k-mesh is 2×2 shifted for structures and 3×3 shifted for energies, which are extrapolated from a Gaussian smearing of 0.2 eV. Each energy had a search for lower electronic states. rev-vdW-DF2's also tested for a magnet, and the other methods have spin only where it found one. In a bond or a structure the slab's atoms are marked (s) and the layer's (l), and z is from the slab's highest atom under the layer alone. Atoms count as bonded within 1.22 times the sum of their covalent radii plus 0.1 Å, and hollows of different stacking aren't told apart. Wavenumbers are with the slab held still, so by the reduced mass the stretch of a bond to one of its atoms is too low, by up to about half where that atom is much the lighter. The layer is held still too, so the stretch of a heavy atom's bond to one of its light atoms can be several times too low. The layer's copies are spectators, and whatever the equation names is added to them. Every structure has that same count, which stay whole on the slab but are arranged anew, and its energy is taken against the layer alone, as its own search arranged it, which needn't be the lowest way. What is added can squeeze the spectators into the rest of a small cell, which can cost more than on a wide face at this coverage. Only a metal atom that is added, bare or in a complex, may bond to spectators, and not if one of its ligands is their like. Any other bond to one counts as another species, and so as another step. Whether such a layer would form, or last at a process's temperature, isn't tested here.", "the_layer_alone_in_rev-vdW-DF2": {"copies_by_their_bonds": {"C to 1 Ru (×3)": 2, "C to 1 Ru (×4)": 1}}, "known_errors": ["Against 9 binding energies of H, O and small molecules on Ru, Rh and Ir, derived from measurements, the mean absolute error was 0.33 eV (29% of the mean size) in rev-vdW-DF2, 0.49 (43%) in r²SCAN+rVV10, 0.33 (29%) in optB88-vdW and 0.29 (25%) in RPBE. In rev-vdW-DF2, all of them were too strong. RPBE's error is mostly that of NH₃ and two alkanes, which it binds too weakly or not at all. In rev-vdW-DF2, 7 differences between them of over 0.2 eV (0.61 on average) were 25% off, and 100% had the right sign. So rev-vdW-DF2 missed our pass mark (0.2 eV and 25%, with differences under 50% off and 85% right in sign). Trends between faces are barely tested. No measured case had a halogen, a precursor or a large ligand, or was on Mo or a compound.", "That check is of clean faces. Among spectators only two values were checked, water's binding among O on Ru and CO's barrier to burning among O on Rh (with 0.44 of a layer, against the measured 0.5), and the mean absolute error was 0.18 eV (20% of the mean size) in rev-vdW-DF2, 0.33 (37%) in r²SCAN+rVV10, 0.18 (21%) in optB88-vdW and 0.27 (30%) in RPBE. These are too few for a pass.", "A lower arrangement may exist. A fragment that is no step's reactant has seldom had such a start.", "Of 161 random states and tops on covered faces, a search twice as long from another seed found one lower by over 0.1 eV for 29 (18%), by 1.12 eV at most, and only a higher one for 25. It found one for 1 of the 2 that had none.", "In 14 random cases with no spin in the narrower cells, VASP's r²SCAN+rVV10 gave the saddles' heights over their two ends within 0.008 eV of this program's on average (1.0% of their mean size), and 0.04 eV at worst."], "search": "The learned potential PET-MAD relaxed 72 starts, and then 32 changes to the lowest. Some were set aside, as a spectator broke up (9 starts); it bonded to a spectator (6 starts). Another learned potential relaxed the lowest again. DFT relaxed 4 of the proposed structures.", "reaction": "NH3(g) → NH2* + 0.5 H2(g)", "its_energy_eV": {"covered": {"rev-vdW-DF2": -0.25, "r²SCAN+rVV10": -0.33, "optB88-vdW": -0.24, "RPBE": 0.61, "range": "0.94 eV, 263% of their mean size (0.09 eV without RPBE)", "signs": "differ, but only by RPBE's"}, "clean": {"rev-vdW-DF2": -0.75, "r²SCAN+rVV10": -0.81, "optB88-vdW": -0.73, "RPBE": -0.18}}, "rise_from_the_clean_face_eV": {"rev-vdW-DF2": 0.5, "r²SCAN+rVV10": 0.48, "optB88-vdW": 0.5, "RPBE": 0.79, "range": "0.31 eV, 55% of their mean size (0.02 eV without RPBE)", "signs": "agree"}, "in_rev-vdW-DF2": {"bonded": "N to 2 Ru", "bonded_on_the_clean_face": "N to 2 Ru", "bonds_to_the_slab_Å": {"N1–Ru(s)": [2.12, 2.15]}, "own_bonds_Å": {"N1–H2": 1.03, "N1–H3": 1.03}, "bader_charge_e": -0.39, "bader_charges_e": {"N1": -1.05, "H2": 0.33, "H3": 0.33}, "work_function_eV": {"the_layer_alone": 4.04, "with_it": 3.96}, "wavenumbers_cm-1": "183 304 457 599 616 675 1490 3306 3387", "to_the_nearest_spectators_Å": ["H2–H(l) 2.06", "H2–H(l) 2.06", "H3–H(l) 2.12"], "structure_Å": "N1 0.00 0.00 1.66; H2 0.00 0.83 2.27; H3 -0.03 -0.82 2.27; Ru(s) -1.26 0.02 -0.05; Ru(s) 1.32 0.02 -0.03; H(l) -1.86 1.66 2.56; H(l) 1.52 2.19 2.47; H(l) 2.05 -1.16 2.47"}, "run_times": ["a search for a fragment's layers with the learned potential PET-MAD (124 atoms): 1,843 s on 16 vCPUs (AMD EPYC).", "anneals by molecular dynamics, and relaxations with a learned potential, and not DFT (94 atoms): 102 s on one shared H100.", "relaxations with a learned potential, and not DFT, 2 runs (94 to 97 atoms): 1 to 2 s each on one shared H100.", "rev-vdW-DF2 relaxation of a slab in our DFT code, 8 runs (94 to 97 atoms): 74 to 301 s each on 16 vCPUs (AMD EPYC, Intel Xeon).", "rev-vdW-DF2 single point on a slab in our DFT code, with a search for lower electronic states, 4 runs (94 to 97 atoms): 39 to 356 s each on 16 vCPUs (AMD EPYC, Intel Xeon).", "a search for a fragment's poses with the learned potential PET-MAD (67 atoms): 60 s on 16 vCPUs (AMD EPYC).", "a search for a fragment's poses among spectators with the learned potential PET-MAD (97 atoms): 381 s on 16 vCPUs (Intel Xeon).", "r²SCAN+rVV10 single point on a slab in our DFT code, with a search for lower electronic states, 2 runs (94 to 97 atoms): 149 to 462 s each on 16 vCPUs (AMD EPYC, Intel Xeon).", "optB88-vdW single point on a slab in our DFT code, with a search for lower electronic states, 2 runs (94 to 97 atoms): 66 to 143 s each on 16 vCPUs (AMD EPYC, Intel Xeon).", "RPBE single point on a slab in our DFT code, with a search for lower electronic states, 2 runs (94 to 97 atoms): 52 to 60 s each on 16 vCPUs (AMD EPYC, Intel Xeon).", "rev-vdW-DF2 force constants of an adsorbate by finite differences in our DFT code (97 atoms): 302 s on 16 vCPUs (Intel Xeon)."]}